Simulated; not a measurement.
{"formula": "Cr2(PO4)(P2O7)", "space_group": "C2/c", "property": "orbital make-up of the electronic states", "method": {"name": "r²SCAN+U (U = 1 eV on Cr), with Löwdin's projections of the states", "program": "our DFT code", "known_error": "In our tests on eleven compounds of Cr to Ni, VASP's U, which acts on other orbitals than our DFT code's, gave the d states 1 to 9 points more of the valence edge, in one made the lowest empty state another band's, and moved the d states' centre up by up to 0.4 eV and the anion's p down by up to 0.6 in the five where those were compared, while another choice of orbitals often changes a share by 10 to 60% of itself."}, "notes": ["Our DFT code projects the states on free atoms' orbitals, made orthogonal by Löwdin's method, and our own script averages over energy, so counts and shares are approximate.", "A shell's centre is the mean energy of the middle 80% of its filled states, over all its element's atoms, and its marks are the means around their 10% and 90% points. Its count includes its share of the bonds, so a formally empty shell has one too.", "What a shell has below the lowest energy that is counted, as in the 2s bands of N, O and F, is left out, so its count can be short.", "Energies are from the valence-band top, and states are counted down to −12 eV. A shell may have gaps between its marks, so its centre is a mean and needn't be a level. Weight in a distant band can pull a mark far out, and the centre too.", "The U lowers the filled states of the shell that it acts on and raises the empty ones, so these figures depend on its size.", "The shares of the highest filled and the lowest empty state are means over any states that are degenerate with them. Those within 0.3 eV can differ, since a flatter band nearby can outweigh that state.", "The rest of the states lies in shells that aren't named, such as most elements' outer s, or in no orbital, as between the atoms. Most metals' empty p shells aren't projected on, so their neighbours' counts and shares take in part of that weight.", "The remaining notes are on the crystal's structure and ground state.", "In our tests on oxides, the gap in r²SCAN with a U missed measured ones by 0.5 eV on average, and was about as often too wide as too narrow.", "r²SCAN+U can choose the wrong magnetic order, or give one to a crystal that really has none."], "caution": "The crystal's structure or ground state is in some doubt; see the notes after the results.", "values": {"filled_shells": {"Cr 3d": {"electrons_per_atom": 4.0, "centre_eV": -2.94, "lower_mark_eV": -6.7, "upper_mark_eV": -0.4}, "P 3p": {"electrons_per_atom": 1.1, "centre_eV": -6.05, "lower_mark_eV": -8.8, "upper_mark_eV": -2.6}, "O 2p": {"electrons_per_atom": 5.0, "centre_eV": -3.79, "lower_mark_eV": -7.5, "upper_mark_eV": -1.2}}, "shares_within_0.3_eV_of_the_valence_band_top_percent": {"O 2p": 54, "Cr 3d": 42, "P 3p": 1, "the rest": 3}, "shares_within_0.3_eV_of_the_conduction_band_bottom_percent": {"O 2p": 54, "Cr 3d": 42, "the rest": 3}, "shares_of_the_highest_filled_state_percent": {"O 2p": 57, "Cr 3d": 40, "the rest": 2}, "shares_of_the_lowest_empty_state_percent": {"O 2p": 50, "Cr 3d": 45, "P 3p": 1, "the rest": 4}, "other_spins_edge_below_the_valence_band_top_eV": 0.79, "other_spins_edge_above_the_conduction_band_bottom_eV": 3.28, "top_and_bottom_have_opposite_spins": false}, "structure": {"cell": {"a": 11.436, "b": 8.37, "c": 8.713, "beta": 113.72}, "sites": [["Cr", "8f", 0.1259, 0.2392, 0.0391], ["P", "4e", 0, 0.0426, 0.25], ["P", "8f", 0.1097, 0.4364, 0.7099], ["O", "4e", 0, 0.4796, 0.25], ["O", "8f", 0.0446, 0.3232, 0.5652], ["O", "8f", 0.0769, 0.056, 0.9047], ["O", "8f", 0.0949, 0.1474, 0.2122], ["O", "8f", 0.1856, 0.4329, 0.1754], ["O", "8f", 0.1901, 0.3417, 0.8718]], "relaxed_in": "r²SCAN+U (U = 1 eV on Cr)", "starting_structure": "a calculated one from the Materials Project"}, "ground_state": {"method": "r²SCAN+U", "program": "our DFT code", "energy_above_hull_meV_per_atom": 12, "magnetic_order": "ferromagnetic", "kind_of_order_is_decided_in_this_method": false}, "notes_on_the_results": {"notes": ["The remaining notes are on the crystal's structure and ground state.", "The magnetic order is undecided, since the lowest states are too close to rank with confidence.", "The electrons with a U may settle in several states, and this is the lowest that a search found in this cell."]}, "run_times": {"this_property": ["Our DFT code, r²SCAN+U single point with density of states (32 atoms, 180 k-points, 567-point k-mesh for the density of states, spin-polarised): 4.2 min on 16 vCPUs (AMD EPYC)."]}}